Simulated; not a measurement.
{"film": "amorphous SiO₂ of ordinary density, built by bond switching", "guest": "Mg", "method": "Plane-wave PAW DFT in our DFT code, at Γ, in fixed periodic cells with one added atom of the guest. Many starts were proposed by a learned potential, and r²SCAN found every structure here, with a cutoff of 330 eV, coarse grids and a held total spin. Energies are single points at those structures, with a free spin and the program's search for lower electronic states, in r²SCAN, r²SCAN+rVV10 and PBEsol at 570 eV, and in HSE06 and DD-PBE0 at 510 eV. (The cutoffs are smooth, and the program's warnings quote their upper ends, 10% higher.) Another method may prefer another site, spin or path than r²SCAN's. DD-PBE0 is PBE0 with 1/ε∞ of exact exchange, here 0.47. A full shell with a wide gap was tested for a magnetic state only in r²SCAN. There is no spin–orbit coupling, and no thermal or zero-point term. A cell's highest filled and lowest empty Kohn–Sham levels are given where they lie at the guest, shifted for its images, which can put them outside the gap.", "cells": "The film is modelled by 5 periodic cells, with no surface, which were chosen from 12 for a low energy and a wide gap. Each was built from chosen groups, with no dangling bond, by Wooten, Winer and Weaire's bond switching on our own rough springs, at a chosen 2.2 g/cm³, so its chemistry is assumed, and a deposited film has more defects. The learned potential PET-MAD-S 1.6 then relaxed each, with or without a brief anneal, and kept whichever of 50 or more local disturbances lowered it, and r²SCAN+rVV10 relaxed it to zero stress. This record uses 2 of them.", "check_against_measurements": "We found no measured energy of solution or charge level to check these against. Ten ions' bonds in silica, two silicate glasses and As₂Se₃ were a mean of 3.7% from those in X-ray absorption, and mostly too long, which missed our mark of 3%. The measured ions have compensating charges nearby, which these lack, and six are in a glass of another composition.", "known_errors": "Cells scatter by a median 0.14 eV, and in 10 trials another seed's first search moved the stablest energy by a mean of 0.15 eV (each about 6% of a typical one), and at worst by 0.65 eV. In cells four times as large, 9 energies at charge +1 moved by a mean of 0.02 eV (about 1%), 16 at +2 by 0.10 eV (2%), and 10 at higher charges by 0.25 eV (5%), and at worst by 0.53 eV. About a tenth of charged sites have a potential that is centred away from the guest, and can be further off. VASP's r²SCAN, at the same structures, differed from 21 energies of solution by a mean of 0.04 eV (1.5%). A search twice as hard found a site over 0.1 eV lower for 16 of 81 charges, and ended that much higher for 3. Real films have rarer and deeper sites, and other defects, than a few small cells do, and their density may differ.", "film_alone": {"atoms_in_a_cell": {"Si": 36, "O": 72}, "density_g_per_cm3": 2.27, "r²SCAN_permittivity_at_Γ_as_a_median_of_three_cells": {"static": 3.81, "optical": 2.13}, "gap_at_Γ_eV": {"r²SCAN": 6.45, "r²SCAN+rVV10": 6.32, "PBEsol": 5.72, "HSE06": 7.55, "DD-PBE0": 10.63}}, "definitions": "An energy of solution is that of moving one atom from its own crystal (hcp Mg, relaxed in each semilocal method on a dense mesh), or from the vacuum, to the lowest site found in a cell. Any electrons go to or from the middle of that method's gap. A real contact sets another Fermi level, and each eV higher adds the charge × 1 eV, so a negative energy needn't mean that the metal dissolves. A charge is the whole cell's, and needn't be the guest's oxidation state. Its images are corrected by Kumagai and Oba's scheme. Charges from 0 to +2 were tried. A learned potential relaxed over 100 starts in a cell, in its voids and its bonds, and at each charge r²SCAN relaxed the lowest few and some others. The guest replaces no atom, so a slow reaction with the film could end lower. A charge has values only if r²SCAN leaves no loose electron, hole or spin in the film in at least half of the cells, though the film's own bonds may take up or give a pair of electrons. A level under 0 or over the gap lies in a band. Two of the film's atoms count as bonded up to 0.33 Å over their covalent radii's sum, unless both are Si, Ge, B or P and they share two or more N, O or C neighbours. A bond is listed as broken or made only if their distance also changes by over 0.5 Å, and a metal's contacts with metals, Si or Ge aren't listed.", "stablest_charge_at_mid-gap": {"r²SCAN": "+2", "r²SCAN+rVV10": "+2", "PBEsol": "+2", "HSE06": "+2", "DD-PBE0": "+2"}, "its_mean_energy_of_solution_eV": {"from_its_crystal": {"r²SCAN": -0.05, "r²SCAN+rVV10": -0.24, "PBEsol": 0.01}, "from_the_free_atom": {"r²SCAN": -1.76, "r²SCAN+rVV10": -2.05, "PBEsol": -1.7, "HSE06": -2.02, "DD-PBE0": -2.84}}, "mean_charge_levels_over_the_valence_edge_eV": {"r²SCAN": {"+2/0": 3.52}, "r²SCAN+rVV10": {"+2/0": 3.51}, "PBEsol": {"+2/0": 3.12}, "HSE06": {"+2/0": 4.39}, "DD-PBE0": {"+2/0": 6.36}}, "methods_agree_on": {"the_stablest_charge": true, "the_sign_from_its_crystal": false, "the_sign_from_the_free_atom": true}, "by_charge": {"0": {"mean_from_its_crystal_eV": {"r²SCAN": 0.55, "r²SCAN+rVV10": 0.45, "PBEsol": 0.54}, "mean_from_the_free_atom_eV": {"r²SCAN": -1.16, "r²SCAN+rVV10": -1.36, "PBEsol": -1.17, "HSE06": -0.8, "DD-PBE0": -0.74}, "r²SCAN_lowest_sites": {"cell 1": {"from_its_crystal_eV": 0.74, "film's_bonds_changed": {"broken": {"Si–O": 1}}, "neighbours_Å": "O 1.82, O 2.02, O 2.06, O 2.20, O 2.22", "guest's_Bader_charge_e": 1.77, "cell's_moment_μB": 0, "highest_filled_level": {"over_the_film's_valence_edge_eV": 2.21, "share_on_the_guest": 0.01}, "atoms_within_3.6_Å_of_the_guest_xyz": "O -0.04 0.81 -1.63; O 0.00 -0.27 2.00; O -1.41 -1.43 0.45; O 2.13 0.41 0.37; O 1.04 -1.90 0.46; Si -0.27 -2.03 1.67; Si 2.44 -1.17 0.77; O -1.14 -1.89 -2.05; O 1.18 2.61 1.24; Si -1.81 -2.48 -0.72; Si 0.64 1.90 -2.53; Si 2.57 1.92 0.80; Si 0.03 0.16 3.56"}, "cell 2": {"from_its_crystal_eV": 0.37, "film's_bonds_changed": {"broken": {"Si–O": 1}}, "neighbours_Å": "O 1.82, O 2.01, O 2.02, O 2.05", "guest's_Bader_charge_e": 1.77, "cell's_moment_μB": 0, "highest_filled_level": {"over_the_film's_valence_edge_eV": 2.78, "share_on_the_guest": 0.01}, "atoms_within_3.6_Å_of_the_guest_xyz": "O -1.52 0.28 -0.95; O 1.02 -1.49 -0.87; O 0.37 -1.35 1.45; O 1.14 1.68 0.22; Si 1.86 -1.92 0.65; O 2.63 -0.39 0.72; Si 2.56 1.18 0.98; Si -2.46 -0.56 -1.89; Si -0.59 -2.59 1.90; Si 1.45 -1.85 -2.39; Si 0.96 3.21 -0.45; O -0.59 3.46 -0.81"}}}, "+1": {"mean_from_its_crystal_eV": {"r²SCAN": 0.63, "r²SCAN+rVV10": 0.45, "PBEsol": 0.7}, "mean_from_the_free_atom_eV": {"r²SCAN": -1.08, "r²SCAN+rVV10": -1.37, "PBEsol": -1.01, "HSE06": -0.97, "DD-PBE0": -1.39}, "r²SCAN_lowest_sites": {"cell 1": {"from_its_crystal_eV": 0.67, "charge_correction_in_that_eV": 0.44, "film's_bonds_changed": "none", "neighbours_Å": "O 2.07, O 2.09, O 2.42", "guest's_Bader_charge_e": 1.12, "cell's_moment_μB": 1.0, "guest's_Hirshfeld_moment_μB": 0.58, "highest_filled_level": {"over_the_film's_valence_edge_eV": 3.27, "share_on_the_guest": 0.6}, "atoms_within_3.6_Å_of_the_guest_xyz": "O -0.52 -1.97 0.36; O -1.46 0.65 1.35; O 1.49 -1.14 1.52; Si 0.78 -2.57 1.21; O 1.47 2.57 0.27; Si -2.08 2.18 0.98; O -1.79 -1.92 -1.89; O -1.03 3.09 0.20; Si -1.58 -2.85 -0.58; Si -1.82 -0.05 2.83; O 3.21 0.71 0.98; Si 2.84 -0.36 2.11"}, "cell 2": {"from_its_crystal_eV": 0.6, "charge_correction_in_that_eV": 0.42, "film's_bonds_changed": "none", "neighbours_Å": "O 2.05, O 2.15, O 2.20, O 2.52", "guest's_Bader_charge_e": 1.16, "cell's_moment_μB": 1.0, "guest's_Hirshfeld_moment_μB": 0.55, "highest_filled_level": {"over_the_film's_valence_edge_eV": 3.44, "share_on_the_guest": 0.57}, "atoms_within_3.6_Å_of_the_guest_xyz": "O -1.87 0.39 -0.77; O 0.89 -0.39 -1.92; O 0.19 -2.16 -0.37; O -0.90 -1.60 1.72; Si 1.17 -1.98 -1.66; Si -0.05 -2.85 1.10; Si -2.54 1.71 0.02; O -2.36 1.71 1.62; Si -2.76 -0.46 -1.92; Si 1.84 0.57 -2.89; O -1.68 -1.18 -2.90"}}}, "+2": {"mean_from_its_crystal_eV": {"r²SCAN": -0.05, "r²SCAN+rVV10": -0.24, "PBEsol": 0.01}, "mean_from_the_free_atom_eV": {"r²SCAN": -1.76, "r²SCAN+rVV10": -2.05, "PBEsol": -1.7, "HSE06": -2.02, "DD-PBE0": -2.84}, "r²SCAN_lowest_sites": {"cell 1": {"from_its_crystal_eV": -0.15, "charge_correction_in_that_eV": 1.67, "film's_bonds_changed": "none", "neighbours_Å": "O 1.99, O 2.03, O 2.06, O 2.10, O 2.16", "guest's_Bader_charge_e": 1.78, "cell's_moment_μB": 0, "atoms_within_3.6_Å_of_the_guest_xyz": "O 0.83 -0.10 -1.80; O 0.40 1.69 1.06; O -1.67 -0.45 1.12; O 0.03 -2.02 -0.60; O -1.68 0.98 -0.93; Si -2.54 0.80 0.46; Si 0.53 -1.70 -2.13; Si -2.10 -2.04 1.45; Si 1.02 1.13 -2.91; Si -0.79 2.91 1.32; Si 0.31 -3.26 0.47; Si 1.85 2.04 1.84; O -0.67 -2.78 1.66; O -2.24 2.19 1.20; Si -1.91 1.55 -2.48; O -0.41 1.90 -2.99; O 3.08 1.59 0.93"}, "cell 2": {"from_its_crystal_eV": 0.06, "charge_correction_in_that_eV": 1.67, "film's_bonds_changed": "none", "neighbours_Å": "O 2.07, O 2.09, O 2.11, O 2.16, O 2.39", "guest's_Bader_charge_e": 1.79, "cell's_moment_μB": 0, "atoms_within_3.6_Å_of_the_guest_xyz": "O -0.33 -0.10 2.04; O 1.24 1.68 0.01; O 1.60 -1.15 -0.77; O -2.00 0.63 0.49; O -0.70 -2.00 -1.09; Si 0.79 -2.63 -0.72; O -1.00 2.55 -0.90; Si -1.96 0.30 2.12; Si 0.21 2.97 0.08; Si 2.71 -0.19 -1.61; Si -2.44 1.99 -0.38; O 0.62 -3.06 0.82; O 1.85 0.84 -2.54; O -0.26 2.87 1.60; Si 0.59 -0.75 3.28; Si 2.88 1.93 0.33; O 3.50 0.66 -0.46; O 2.12 -0.67 2.82"}}}}, "run_times": ["the guest's starting places, by geometry alone, 2 runs: 10 s each on 4 vCPUs (AMD EPYC).", "relaxations with a learned potential, and not DFT, 12 runs (109 atoms): 4 to 30 s each on one shared H100.", "relaxations at each charge, in r²SCAN at the searches' cutoff, in our DFT code, 2 runs (109 atoms): 1,500 to 1,540 s each on 8 vCPUs (AMD EPYC 9755, Intel Xeon).", "single points in r²SCAN, then r²SCAN+rVV10, then PBEsol, with the search for lower states, in our DFT code, 8 runs (108 to 109 atoms): 51 to 936 s each on 8 vCPUs (AMD EPYC, Intel Xeon).", "single points in HSE06, then DD-PBE0, with the search for lower states, in our DFT code, 2 runs (108 atoms): 14 to 21 s each on one H200.", "single points in HSE06, then DD-PBE0, with the search for lower states, in our DFT code, 6 runs (109 atoms): 14 to 29 s each on one H100.", "relaxations of the film with the guest taken out, in r²SCAN at the searches' cutoff, in our DFT code, 2 runs (108 atoms): 464 to 490 s each on 4 vCPUs (Intel Xeon).", "single points in r²SCAN, with the search for lower states, in our DFT code (108 atoms): 324 s on 8 vCPUs (Intel Xeon).", "the free atom in r²SCAN, in our DFT code (1 atoms): 39 s on 8 vCPUs (AMD EPYC).", "the free atom in r²SCAN+rVV10, in our DFT code (1 atoms): 51 s on 8 vCPUs (AMD EPYC).", "the free atom in PBEsol, in our DFT code (1 atoms): 7 s on 8 vCPUs (AMD EPYC).", "the free atom in HSE06, in our DFT code (1 atoms): 27 s on 8 vCPUs (AMD EPYC).", "the free atom in DD-PBE0, in our DFT code (1 atoms): 28 s on 8 vCPUs (AMD EPYC).", "the guest's own crystal, relaxed in r²SCAN, in our DFT code (2 atoms): 18 s on 8 vCPUs (AMD EPYC).", "the guest's own crystal, relaxed in r²SCAN+rVV10, in our DFT code (2 atoms): 13 s on 8 vCPUs (AMD EPYC).", "the guest's own crystal, relaxed in PBEsol, in our DFT code (2 atoms): 9 s on 8 vCPUs (AMD EPYC)."]}